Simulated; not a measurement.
{"formula": "Ba2EuPuO6", "space_group": "P2_1/c", "property": "altermagnetism and spin splitting", "method": {"name": "r²SCAN+U (U = 1 eV on Pu)", "program": "dft", "known_error": "Its classing of a given order agreed with a second analysis for all 137 antiferromagnets in our tests, so it is as sure as the calculated order and structure."}, "notes": ["These values belong to the calculated collinear order, which may well not be the real one, and another order would have others.", "The values leave out spin–orbit coupling.", "The remaining notes are on the crystal's structure and ground state.", "r²SCAN puts Eu's filled 4f levels too high, which narrows the gap of a compound of divalent Eu or closes it, and its volume can be 5% too small. It also binds trivalent Eu too weakly, by about 0.6 eV for each Eu atom beyond its usual error, in our test against measurement.", "The moments on plutonium are the spins alone, without the orbital moment, which opposes the spin and is usually as large or larger. The real moments on plutonium, and their order, may be quite different, or they may vanish.", "Beside the open 4f shell of trivalent Ce, Eu or Yb, the gap in r²SCAN+U usually opens at the 4f levels, and was 4 to 8 times too narrow in our tests on five oxides.", "r²SCAN+U can choose the wrong magnetic order, or give one to a crystal that really has none."], "caution": "The crystal's structure or ground state is in some doubt; see the notes after the results.", "structure": {"cell": {"a": 6.215, "b": 6.164, "c": 10.676, "beta": 125.39}, "sites": [["Ba", "4e", 0.2563, 0.0162, 0.7502], ["Eu", "2a", 0, 0, 0], ["Pu", "2d", 0.5, 0, 0.5], ["O", "4e", 0.1855, 0.0144, 0.2599], ["O", "4e", 0.2786, 0.7219, 0.0383], ["O", "4e", 0.3226, 0.2378, 0.0422]], "relaxed_in": "r²SCAN+U (U = 1 eV on Pu)", "starting_structure": "a guess, made by putting other elements into another crystal's structure, and relaxing or resizing it with learned potentials"}, "values": {"is_altermagnet": false, "largest_spin_moment_within_a_sphere_μB": 5.94, "best_other_order_less_best_altermagnet_meV_per_magnetic_atom": -4.0}, "ground_state": {"method": "r²SCAN+U", "program": "dft", "energy_above_hull_meV_per_atom": 0, "magnetic_order": "antiferromagnetic"}, "notes_on_the_results": {"notes": ["In the calculated order, Pu spins are opposed in 2/3 of the Pu–Pu pairs at 6.16 Å and in half at 6.18 Å. In the calculated order, Eu spins are opposed in 2/3 of the Eu–Eu pairs at 6.16 Å and in half at 6.18 Å. The real crystal's pattern can be another.", "It isn't an altermagnet, since a translation takes one spin's atoms to the other's, which makes the two spins' bands the same at every k-point. Of the orders that were searched, the best altermagnet lies 4 meV per Eu or Pu atom higher.", "The remaining notes are on the crystal's structure and ground state.", "Learned potentials relaxed some other structures of this formula and put them higher, and DFT didn't calculate them, so one may still be lower.", "Its Eu has a moment of about 6 μB, which marks it as trivalent, or nearly so. The real trivalent ion has no moment in its ground state, since its orbital moment, which is left out here, cancels its spin. r²SCAN+U also puts its one empty majority-spin 4f level at or just above the Fermi level, which closes any real gap or makes it far too narrow.", "The ground state's band edges weren't searched for again with spin–orbit coupling, so its gap with that may be too wide."]}}